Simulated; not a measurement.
{"formula": "Ag2Zn3Al", "space_group": "C2/c", "property": "orbital make-up of the electronic states", "method": {"name": "r²SCAN, with Löwdin's projections of the states", "program": "our DFT code", "known_error": "In our tests on 61 crystals, our DFT code and VASP agreed within 0.05 eV on a centre and 1 point on a share nine times in ten, but another choice of orbitals often changes a share by 10 to 60% of itself, and typically moves a centre by 0.1 eV, or by 0.3 for an early metal's d and 0.7 for a metal's p."}, "notes": ["Our DFT code projects the states on free atoms' orbitals, made orthogonal by Löwdin's method, and our own script averages over energy, so counts and shares are approximate.", "A shell's centre is the mean energy of the middle 80% of its filled states, over all its element's atoms, and its marks are the means around their 10% and 90% points. Its count includes its share of the bonds, so a formally empty shell has one too.", "In our tests against measurement (in arXiv:1505.05245 and arXiv:2007.11150), r²SCAN put the d states of Zn and Cd 1.6 to 3.2 eV too high.", "Energies are from the Fermi level, and states are counted down to −12 eV, or −17 for Zn 3d and Al 3p. A shell may have gaps between its marks, so its centre is a mean and needn't be a level. Weight in a distant band can pull a mark far out, and the centre too.", "Densities of states are of both spins, and are converged to about 5%, except beside narrow peaks and in dips. Those at the Fermi level are averaged over about 0.1 eV, so beside a steep edge they take in its tail."], "caution": "Some of these results are doubtful; see the notes after them.", "values": {"filled_shells": {"Ag 4d": {"electrons_per_atom": 9.8, "centre_eV": -5.74, "lower_mark_eV": -7.1, "upper_mark_eV": -4.5}, "Zn 3d": {"electrons_per_atom": 10.0, "centre_eV": -7.98, "lower_mark_eV": -8.4, "upper_mark_eV": -7.3}, "Al 3p": {"electrons_per_atom": 3.0, "centre_eV": -4.18, "lower_mark_eV": -8.4, "upper_mark_eV": -0.8}}, "states_at_the_fermi_level_per_eV_per_atom": 0.25, "mean_states_per_eV_per_atom_in_ranges_from_the_fermi_level": {"−1.5 to 0 eV": 0.26, "−0.3 to 0 eV": 0.25, "0 to 0.3 eV": 0.27, "0 to 1.5 eV": 0.3}, "shares_at_the_fermi_level_percent": {"Al 3p": 23, "Ag 4d": 6, "Zn 3d": 1, "the rest": 69}, "states_at_the_fermi_level_per_eV_per_atom_of_its_element": {"Ag 4d": 0.043, "Zn 3d": 0.007, "Al 3p": 0.35}}, "structure": {"cell": {"a": 13.393, "b": 5.528, "c": 4.999, "beta": 90}, "sites": [["Ag", "8f", 0.1639, 0.127, 0.4033], ["Zn", "4e", 0, 0.3849, 0.25], ["Zn", "8f", 0.1656, 0.3777, 0.9143], ["Al", "4e", 0, 0.87, 0.25]], "relaxed_in": "r²SCAN", "starting_structure": "a calculated one from the Alexandria database"}, "ground_state": {"method": "r²SCAN", "program": "our DFT code", "energy_above_hull_meV_per_atom": 47, "magnetic_order": "none"}, "notes_on_the_results": {"notes": ["Within 1.5 eV of the Fermi level the density of states, per eV and atom and averaged over about 0.1 eV, is highest (0.34) at +0.45 eV. Within 1.5 eV of the Fermi level it is lowest (0.23) at −0.60 eV.", "The rest of the states lies in shells that aren't named, such as most elements' outer s, or in no orbital, as between the atoms. At the Fermi level it is so large that the named shells are a poor description. Most metals' empty p shells aren't projected on, so their neighbours' counts and shares take in part of that weight."]}, "run_times": {"this_property": ["Our DFT code, r²SCAN single point with density of states (12 atoms, 7×7×7 k-mesh, 13×13×13 k-mesh for the density of states): 52 s on 16 vCPUs (AMD EPYC)."]}}